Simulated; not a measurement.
{"material": "amorphous Ga₀.₇Al₀.₃O₁.₅ on GaN", "family": "amorphous insulators on GaN and silicon carbide", "design": {"channel": "GaN", "host": "Ga", "guest": "Al", "share": 0.3, "nitrogen": 0}, "what": "one periodic stack of amorphous Ga₀.₇Al₀.₃O₁.₅ and GaN(0001), with two interfaces", "formula": "Al15Ga155H18N120O84", "method": "Quenched from the melt with the learned potential PET-MAD, and partly relaxed in r²SCAN with the channel's inner planes held. The barriers use this stack's line-up, HSE06 edges for the channel, and dielectric-dependent PBE0 edges for the vibrating glass. The channel is two mirrored halves, whose backs are capped with hydrogen and face each other across a gap.", "check_against_measurements": {"summary": "Barriers for holes were compared with 18 photoemission values from three groups, mostly of simple oxides on GaN. A change of insulator within one group's values was 0.63 eV off, against 1.03 eV for predicting no change, but among the metal oxides alone it was hardly better than predicting no change. Barriers for electrons failed the same check (1.6 eV off, no better than no change), and oxynitrides, the interface's own dipole and the other properties are unchecked.", "properties": {"barrier for holes": {"bar": "missed, with an error in a change of 0.63 eV, where 0.5 was allowed and predicting no change gives 1.03", "least_change_taken_as_resolved": "0.65 eV"}}, "failed": {"barrier for electrons": "an error in a change of 1.63 eV, against a bar of 0.50 and 1.60 for predicting no change"}}, "known_limit": "Against 12 measured cases on GaN and SiC, ten of this method's conduction edges were within about 0.8 eV, as often high as low. MgO's was about 3 eV too low, and that of an oxide of Al and Ti 1.5 eV too high. So a change in the barrier for electrons between insulators was no better than predicting none.", "caveats": ["By our own rule, a cell is partly crystallised if its cations' strongest Bragg peak is over half a perfect crystal's. Glassy ones have 0.15 to 0.4 of it, and some lie between.", "The hybrid's gaps of these glasses can miss those of real films by about 2 eV either way. Silica's is 9.9 eV against a measured 8.9 (Afanas'ev and Stesmans, 2000), and MgO's barriers on GaN are 2.3 eV for holes and 0.1 for electrons, against a measured 1.2 and 2.8 (Supardan and colleagues, 2019)."], "against_photoemission": "This very pair wasn't compared. In the check's Ga₂O₃ on GaN, the insulator's conduction edge over the channel's valence edge is 0.38 eV below one group's measured value, and the barrier for holes is within 0.1 eV of one group's measured value. This design may miss by another amount.", "quench_ps": 13.8, "partly_crystallised": false, "strongest_bragg_peak_of_the_cations": 0.178, "barriers_ev": {"electrons": 0.868, "holes": 1.355}, "r2scan_gap_at_one_k_point_ev": 1.618, "largest_force_left_ev_angstrom": 0.07, "structure_from_learned_potential": {"lattice_angstrom": [[9.567, 5.524, 0.0], [-9.567, 5.524, 0.0], [0.0, 0.0, 45.545]], "sites_fractional": [["Ga", 0.0034, 0.5133, 0.6176], ["Ga", 0.1729, 0.8407, 0.6151], ["Ga", 0.0088, 0.0068, 0.6188], ["Ga", 0.1656, 0.3353, 0.6155], ["Ga", 0.3309, 0.6727, 0.6134], ["Ga", 0.3418, 0.1714, 0.6173], ["Ga", 0.499, 0.5052, 0.6141], ["Ga", 0.6694, 0.8431, 0.6157], ["Ga", 0.5052, 0.0056, 0.6134], ["Ga", 0.6749, 0.3434, 0.622], ["Ga", 0.8323, 0.6719, 0.615], ["Ga", 0.8409, 0.1722, 0.6194], ["N", 0.1661, 0.673, 0.6002], ["N", 0.3384, 0.0066, 0.6008], ["N", 0.1739, 0.1717, 0.6026], ["N", 0.3317, 0.503, 0.601], ["N", 0.5017, 0.836, 0.6007], ["N", 0.508, 0.3408, 0.6037], ["N", 0.6666, 0.6738, 0.6016], ["N", 0.8413, 0.0072, 0.6031], ["N", 0.6758, 0.1772, 0.6041], ["N", 0.8339, 0.5052, 0.6026], ["N", 0.0025, 0.8387, 0.6031], ["N", 0.0, 0.3413, 0.6037], ["Ga", 0.1656, 0.6669, 0.5584], ["Ga", 0.3337, 0.0009, 0.5586], ["Ga", 0.1679, 0.1669, 0.5597], ["Ga", 0.3327, 0.4999, 0.5586], ["Ga", 0.5004, 0.8333, 0.5583], ["Ga", 0.502, 0.3337, 0.5601], ["Ga", 0.6667, 0.6678, 0.5588], ["Ga", 0.8352, 0.0017, 0.5599], ["Ga", 0.6696, 0.1701, 0.5603], ["Ga", 0.8328, 0.4997, 0.5599], ["Ga", 0.0004, 0.8345, 0.5596], ["Ga", 0.9993, 0.3345, 0.5601], ["N", 0.0, 0.5, 0.545], ["N", 0.1667, 0.8333, 0.545], ["N", 0.0, 0.0, 0.545], ["N", 0.1667, 0.3333, 0.545], ["N", 0.3333, 0.6667, 0.545], ["N", 0.3333, 0.1667, 0.545], ["N", 0.5, 0.5, 0.545], ["N", 0.6667, 0.8333, 0.545], ["N", 0.5, 0.0, 0.545], ["N", 0.6667, 0.3333, 0.545], ["N", 0.8333, 0.6667, 0.545], ["N", 0.8333, 0.1667, 0.545], ["Ga", 0.0, 0.5, 0.502], ["Ga", 0.1667, 0.8333, 0.502], ["Ga", 0.0, 0.0, 0.502], ["Ga", 0.1667, 0.3333, 0.502], ["Ga", 0.3333, 0.6667, 0.502], ["Ga", 0.3333, 0.1667, 0.502], ["Ga", 0.5, 0.5, 0.502], ["Ga", 0.6667, 0.8333, 0.502], ["Ga", 0.5, 0.0, 0.502], ["Ga", 0.6667, 0.3333, 0.502], ["Ga", 0.8333, 0.6667, 0.502], ["Ga", 0.8333, 0.1667, 0.502], ["N", 0.1667, 0.6667, 0.4879], ["N", 0.3333, 1.0, 0.4879], ["N", 0.1667, 0.1667, 0.4879], ["N", 0.3333, 0.5, 0.4879], ["N", 0.5, 0.8333, 0.4879], ["N", 0.5, 0.3333, 0.4879], ["N", 0.6667, 0.6667, 0.4879], ["N", 0.8333, 1.0, 0.4879], ["N", 0.6667, 0.1667, 0.4879], ["N", 0.8333, 0.5, 0.4879], ["N", 0.0, 0.8333, 0.4879], ["N", 1.0, 0.3333, 0.4879], ["Ga", 0.1667, 0.6667, 0.445], ["Ga", 0.3333, 1.0, 0.445], ["Ga", 0.1667, 0.1667, 0.445], ["Ga", 0.3333, 0.5, 0.445], ["Ga", 0.5, 0.8333, 0.445], ["Ga", 0.5, 0.3333, 0.445], ["Ga", 0.6667, 0.6667, 0.445], ["Ga", 0.8333, 1.0, 0.445], ["Ga", 0.6667, 0.1667, 0.445], ["Ga", 0.8333, 0.5, 0.445], ["Ga", 0.0, 0.8333, 0.445], ["Ga", 1.0, 0.3333, 0.445], ["N", 0.0, 0.5, 0.4309], ["N", 0.1667, 0.8333, 0.4309], ["N", 0.0, 0.0, 0.4309], ["N", 0.1667, 0.3333, 0.4309], ["N", 0.3333, 0.6667, 0.4309], ["N", 0.3333, 0.1667, 0.4309], ["N", 0.5, 0.5, 0.4309], ["N", 0.6667, 0.8333, 0.4309], ["N", 0.5, 0.0, 0.4309], ["N", 0.6667, 0.3333, 0.4309], ["N", 0.8333, 0.6667, 0.4309], ["N", 0.8333, 0.1667, 0.4309], ["Ga", 0.0, 0.5, 0.3879], ["Ga", 0.1667, 0.8333, 0.3879], ["Ga", 0.0, 0.0, 0.3879], ["Ga", 0.1667, 0.3333, 0.3879], ["Ga", 0.3333, 0.6667, 0.3879], ["Ga", 0.3333, 0.1667, 0.3879], ["Ga", 0.5, 0.5, 0.3879], ["Ga", 0.6667, 0.8333, 0.3879], ["Ga", 0.5, 0.0, 0.3879], ["Ga", 0.6667, 0.3333, 0.3879], ["Ga", 0.8333, 0.6667, 0.3879], ["Ga", 0.8333, 0.1667, 0.3879], ["N", 0.1667, 0.6667, 0.3739], ["N", 0.3333, 1.0, 0.3739], ["N", 0.1667, 0.1667, 0.3739], ["N", 0.3333, 0.5, 0.3739], ["N", 0.5, 0.8333, 0.3739], ["N", 0.5, 0.3333, 0.3739], ["N", 0.6667, 0.6667, 0.3739], ["N", 0.8333, 1.0, 0.3739], ["N", 0.6667, 0.1667, 0.3739], ["N", 0.8333, 0.5, 0.3739], ["N", 0.0, 0.8333, 0.3739], ["N", 1.0, 0.3333, 0.3739], ["H", 0.3333, 1.0, 0.3515], ["H", 0.1667, 0.1667, 0.3515], ["H", 0.3333, 0.5, 0.3515], ["H", 0.5, 0.8333, 0.3515], ["H", 0.6667, 0.6667, 0.3515], ["H", 0.6667, 0.1667, 0.3515], ["H", 0.8333, 0.5, 0.3515], ["H", 0.0, 0.8333, 0.3515], ["H", 1.0, 0.3333, 0.3515], ["Ga", 0.9926, 0.4929, 0.9988], ["Ga", 0.1687, 0.828, 0.0025], ["Ga", 0.0009, 0.9953, 0.9999], ["Ga", 0.1687, 0.3354, 0.9999], ["Ga", 0.329, 0.659, 0.0016], ["Ga", 0.3326, 0.1651, 0.9992], ["Ga", 0.4951, 0.4983, 0.9998], ["Ga", 0.6652, 0.8264, 0.003], ["Ga", 0.5032, 0.9967, 0.0016], ["Ga", 0.6612, 0.3289, 0.9981], ["Ga", 0.8252, 0.6583, 0.9995], ["Ga", 0.8331, 0.1657, 0.001], ["N", 0.1613, 0.6585, 0.0146], ["N", 0.3357, 0.0004, 0.0139], ["N", 0.1657, 0.1646, 0.0133], ["N", 0.3311, 0.4966, 0.0154], ["N", 0.4968, 0.8269, 0.0153], ["N", 0.4968, 0.3316, 0.013], ["N", 0.663, 0.6604, 0.0154], ["N", 0.8354, 0.998, 0.0139], ["N", 0.666, 0.1659, 0.0145], ["N", 0.8262, 0.4943, 0.0139], ["N", 0.9974, 0.8268, 0.013], ["N", 0.0005, 0.3301, 0.0138], ["Ga", 0.1655, 0.6646, 0.0573], ["Ga", 0.3343, 0.001, 0.0571], ["Ga", 0.1669, 0.1669, 0.0566], ["Ga", 0.3334, 0.4995, 0.0575], ["Ga", 0.4993, 0.8323, 0.0577], ["Ga", 0.5003, 0.3335, 0.0563], ["Ga", 0.6663, 0.6653, 0.0575], ["Ga", 0.8342, 0.0004, 0.0571], ["Ga", 0.6668, 0.1674, 0.0571], ["Ga", 0.8322, 0.499, 0.0565], ["Ga", 0.9989, 0.8321, 0.0567], ["Ga", 0.0006, 0.3335, 0.0568], ["N", 0.0, 0.5, 0.0711], ["N", 0.1667, 0.8333, 0.0711], ["N", 0.0, 0.0, 0.0711], ["N", 0.1667, 0.3333, 0.0711], ["N", 0.3333, 0.6667, 0.0711], ["N", 0.3333, 0.1667, 0.0711], ["N", 0.5, 0.5, 0.0711], ["N", 0.6667, 0.8333, 0.0711], ["N", 0.5, 0.0, 0.0711], ["N", 0.6667, 0.3333, 0.0711], ["N", 0.8333, 0.6667, 0.0711], ["N", 0.8333, 0.1667, 0.0711], ["Ga", 0.0, 0.5, 0.114], ["Ga", 0.1667, 0.8333, 0.114], ["Ga", 0.0, 0.0, 0.114], ["Ga", 0.1667, 0.3333, 0.114], ["Ga", 0.3333, 0.6667, 0.114], ["Ga", 0.3333, 0.1667, 0.114], ["Ga", 0.5, 0.5, 0.114], ["Ga", 0.6667, 0.8333, 0.114], ["Ga", 0.5, 0.0, 0.114], ["Ga", 0.6667, 0.3333, 0.114], ["Ga", 0.8333, 0.6667, 0.114], ["Ga", 0.8333, 0.1667, 0.114], ["N", 0.1667, 0.6667, 0.1281], ["N", 0.3333, 1.0, 0.1281], ["N", 0.1667, 0.1667, 0.1281], ["N", 0.3333, 0.5, 0.1281], ["N", 0.5, 0.8333, 0.1281], ["N", 0.5, 0.3333, 0.1281], ["N", 0.6667, 0.6667, 0.1281], ["N", 0.8333, 1.0, 0.1281], ["N", 0.6667, 0.1667, 0.1281], ["N", 0.8333, 0.5, 0.1281], ["N", 0.0, 0.8333, 0.1281], ["N", 1.0, 0.3333, 0.1281], ["Ga", 0.1667, 0.6667, 0.1711], ["Ga", 0.3333, 1.0, 0.1711], ["Ga", 0.1667, 0.1667, 0.1711], ["Ga", 0.3333, 0.5, 0.1711], ["Ga", 0.5, 0.8333, 0.1711], ["Ga", 0.5, 0.3333, 0.1711], ["Ga", 0.6667, 0.6667, 0.1711], ["Ga", 0.8333, 1.0, 0.1711], ["Ga", 0.6667, 0.1667, 0.1711], ["Ga", 0.8333, 0.5, 0.1711], ["Ga", 0.0, 0.8333, 0.1711], ["Ga", 1.0, 0.3333, 0.1711], ["N", 0.0, 0.5, 0.1851], ["N", 0.1667, 0.8333, 0.1851], ["N", 0.0, 0.0, 0.1851], ["N", 0.1667, 0.3333, 0.1851], ["N", 0.3333, 0.6667, 0.1851], ["N", 0.3333, 0.1667, 0.1851], ["N", 0.5, 0.5, 0.1851], ["N", 0.6667, 0.8333, 0.1851], ["N", 0.5, 0.0, 0.1851], ["N", 0.6667, 0.3333, 0.1851], ["N", 0.8333, 0.6667, 0.1851], ["N", 0.8333, 0.1667, 0.1851], ["Ga", 0.0, 0.5, 0.2281], ["Ga", 0.1667, 0.8333, 0.2281], ["Ga", 0.0, 0.0, 0.2281], ["Ga", 0.1667, 0.3333, 0.2281], ["Ga", 0.3333, 0.6667, 0.2281], ["Ga", 0.3333, 0.1667, 0.2281], ["Ga", 0.5, 0.5, 0.2281], ["Ga", 0.6667, 0.8333, 0.2281], ["Ga", 0.5, 0.0, 0.2281], ["Ga", 0.6667, 0.3333, 0.2281], ["Ga", 0.8333, 0.6667, 0.2281], ["Ga", 0.8333, 0.1667, 0.2281], ["N", 0.1667, 0.6667, 0.2422], ["N", 0.3333, 1.0, 0.2422], ["N", 0.1667, 0.1667, 0.2422], ["N", 0.3333, 0.5, 0.2422], ["N", 0.5, 0.8333, 0.2422], ["N", 0.5, 0.3333, 0.2422], ["N", 0.6667, 0.6667, 0.2422], ["N", 0.8333, 1.0, 0.2422], ["N", 0.6667, 0.1667, 0.2422], ["N", 0.8333, 0.5, 0.2422], ["N", 0.0, 0.8333, 0.2422], ["N", 1.0, 0.3333, 0.2422], ["H", 0.3333, 1.0, 0.2645], ["H", 0.1667, 0.1667, 0.2645], ["H", 0.3333, 0.5, 0.2645], ["H", 0.5, 0.8333, 0.2645], ["H", 0.6667, 0.6667, 0.2645], ["H", 0.6667, 0.1667, 0.2645], ["H", 0.8333, 0.5, 0.2645], ["H", 0.0, 0.8333, 0.2645], ["H", 1.0, 0.3333, 0.2645], ["O", 0.0153, 0.8916, 0.8586], ["Ga", 0.3742, 0.9852, 0.6764], ["O", 0.8562, 0.2492, 0.9033], ["O", 0.6686, 0.2876, 0.7435], ["O", 0.0242, 0.2963, 0.7156], ["O", 0.0422, 0.0039, 0.9586], ["Ga", 0.6884, 0.0447, 0.8411], ["Al", 0.3406, 0.5276, 0.9363], ["Ga", 0.3338, 0.9338, 0.7768], ["O", 0.0795, 0.6766, 0.8172], ["Al", 0.3115, 0.507, 0.6664], ["Al", 0.1539, 0.5092, 0.8717], ["Ga", 0.5678, 0.4603, 0.8837], ["O", 0.7237, 0.3866, 0.6617], ["O", 0.9951, 0.3556, 0.7997], ["Ga", 0.8465, 0.0391, 0.7822], ["Ga", 0.8162, 0.315, 0.9398], ["Ga", 0.8967, 0.1114, 0.8948], ["O", 0.1834, 0.7921, 0.7571], ["Ga", 0.5596, 0.5066, 0.7292], ["Ga", 0.3552, 0.5234, 0.7763], ["Ga", 0.063, 0.7856, 0.7886], ["Al", 0.3775, 0.3218, 0.8271], ["O", 0.1992, 0.9683, 0.7991], ["O", 0.179, 0.451, 0.7581], ["Ga", 0.6686, 0.0234, 0.6761], ["Al", 0.6313, 0.6648, 0.9414], ["O", 0.4797, 0.5325, 0.6548], ["O", 0.9488, 0.4648, 0.9607], ["O", 0.2279, 0.9651, 0.9073], ["O", 0.3766, 0.8443, 0.8071], ["O", 0.5011, 0.6747, 0.9182], ["O", 0.931, 0.7285, 0.7603], ["O", 0.1599, 0.6836, 0.8768], ["Ga", 0.1819, 0.0155, 0.8377], ["O", 0.5197, 0.357, 0.7042], ["O", 0.3934, 0.4259, 0.7482], ["Al", 0.769, 0.4487, 0.7608], ["O", 0.8258, 0.1638, 0.759], ["Ga", 0.8041, 0.3519, 0.8766], ["O", 0.4835, 0.5245, 0.96], ["O", 0.8346, 0.7683, 0.8124], ["O", 0.2545, 0.1938, 0.8521], ["O", 0.3484, 0.8248, 0.6961], ["Ga", 0.258, 0.7579, 0.8385], ["Al", 0.0278, 0.6649, 0.7327], ["O", 0.8072, 0.4401, 0.9125], ["Ga", 0.0927, 0.283, 0.8175], ["Al", 0.6494, 0.3262, 0.8268], ["O", 0.0512, 0.0352, 0.6585], ["Ga", 0.2217, 0.3803, 0.725], ["O", 0.4075, 0.8485, 0.9087], ["Al", 0.8677, 0.573, 0.6762], ["O", 0.4046, 0.3352, 0.9063], ["O", 0.3098, 0.6451, 0.9604], ["Ga", 0.345, 0.815, 0.9452], ["O", 0.6787, 0.829, 0.9624], ["O", 0.6798, 0.4176, 0.8612], ["O", 0.803, 0.148, 0.9603], ["O", 0.5162, 0.9893, 0.653], ["O", 0.2053, 0.8529, 0.655], ["Ga", 0.4757, 0.2376, 0.9311], ["Ga", 0.3175, 0.6901, 0.7228], ["O", 0.9499, 0.9873, 0.709], ["O", 0.972, 0.4535, 0.8566], ["O", 0.8448, 0.0338, 0.8574], ["O", 0.8032, 0.5014, 0.7115], ["O", 0.673, 0.5444, 0.7626], ["Al", 0.8299, 0.5953, 0.9263], ["O", 0.0097, 0.5763, 0.6562], ["O", 0.4833, 0.2628, 0.8146], ["O", 0.7664, 0.8621, 0.762], ["Al", 0.6668, 0.3272, 0.7008], ["Ga", 0.8339, 0.8624, 0.8447], ["O", 0.3098, 0.6225, 0.8483], ["Ga", 0.0709, 0.933, 0.6904], ["O", 0.283, 0.3773, 0.8059], ["Ga", 0.3486, 0.2139, 0.6913], ["O", 0.634, 0.2948, 0.9576], ["Ga", 0.7708, 0.8762, 0.7211], ["O", 0.2001, 0.3513, 0.9591], ["Al", 0.2327, 0.3044, 0.8826], ["Al", 0.7792, 0.7183, 0.7765], ["O", 0.3916, 0.1625, 0.6559], ["Ga", 0.5169, 0.8344, 0.785], ["Ga", 0.9586, 0.4827, 0.8164], ["O", 0.6403, 0.7581, 0.861], ["O", 0.13, 0.6109, 0.711], ["Ga", 0.4121, 0.9941, 0.8864], ["O", 0.7267, 0.9627, 0.912], ["O", 0.4163, 0.7035, 0.7556], ["O", 0.674, 0.9664, 0.7141], ["O", 0.2814, 0.6374, 0.6527], ["O", 0.3228, 0.1702, 0.9572], ["O", 0.6679, 0.8465, 0.6568], ["O", 0.5316, 0.1603, 0.9034], ["Ga", 0.1009, 0.8106, 0.8826], ["O", 0.3365, 0.5451, 0.7036], ["O", 0.7984, 0.6655, 0.6559], ["Ga", 0.9835, 0.3514, 0.7535], ["O", 0.2389, 0.4627, 0.9026], ["O", 0.6835, 0.9594, 0.8062], ["O", 0.7125, 0.2201, 0.8434], ["O", 0.4512, 0.4627, 0.8541], ["O", 0.5357, 0.9406, 0.8641], ["O", 0.1261, 0.3371, 0.8572], ["Ga", 0.0215, 0.1747, 0.6839], ["Ga", 0.1096, 0.9002, 0.9385], ["O", 0.8501, 0.1459, 0.6607], ["O", 0.5149, 0.9605, 0.9616], ["Ga", 0.4796, 0.6339, 0.8399], ["O", 0.2061, 0.2351, 0.7027], ["O", 0.51, 0.9901, 0.763], ["O", 0.0038, 0.7454, 0.6986], ["O", 0.6576, 0.6835, 0.7099], ["O", 0.2633, 0.0255, 0.7031], ["O", 0.9811, 0.7493, 0.9163], ["O", 0.0007, 0.0993, 0.805], ["O", 0.1687, 0.3439, 0.656], ["O", 0.2796, 0.9318, 0.8548], ["O", 0.5061, 0.6598, 0.8007], ["Ga", 0.1649, 0.1854, 0.9428], ["Al", 0.6773, 0.9783, 0.9476], ["O", 0.7818, 0.6456, 0.9599], ["Ga", 0.6469, 0.6796, 0.6694], ["O", 0.9502, 0.5032, 0.7565], ["Ga", 0.5606, 0.8245, 0.8915], ["Ga", 0.6536, 0.1107, 0.7377], ["O", 0.7813, 0.4348, 0.8018], ["O", 0.2001, 0.834, 0.9622], ["Al", 0.1783, 0.697, 0.6748], ["O", 0.6082, 0.1426, 0.6985], ["O", 0.0876, 0.1661, 0.9057], ["O", 0.6834, 0.5964, 0.91]]}, "structure_after_r2scan": {"lattice_angstrom": [[9.567, 5.524, 0.0], [-9.567, 5.524, 0.0], [0.0, 0.0, 45.545]], "sites_fractional": [["Ga", 0.0039, 0.5128, 0.6166], ["Ga", 0.1716, 0.8392, 0.6147], ["Ga", 0.0088, 0.0071, 0.6183], ["Ga", 0.1661, 0.3358, 0.6155], ["Ga", 0.3306, 0.6717, 0.613], ["Ga", 0.3411, 0.1712, 0.6173], ["Ga", 0.4981, 0.5052, 0.6143], ["Ga", 0.6692, 0.8429, 0.6154], ["Ga", 0.5045, 0.0054, 0.6141], ["Ga", 0.6743, 0.3426, 0.6208], ["Ga", 0.83, 0.6719, 0.6135], ["Ga", 0.8413, 0.1719, 0.6192], ["N", 0.1665, 0.673, 0.5997], ["N", 0.3381, 0.0064, 0.601], ["N", 0.174, 0.1724, 0.6024], ["N", 0.3316, 0.5028, 0.6007], ["N", 0.5013, 0.8366, 0.6009], ["N", 0.5073, 0.341, 0.6036], ["N", 0.6641, 0.6734, 0.601], ["N", 0.8411, 0.0067, 0.6028], ["N", 0.6753, 0.1761, 0.604], ["N", 0.834, 0.5055, 0.602], ["N", 0.0021, 0.8386, 0.6027], ["N", 0.0001, 0.3407, 0.6034], ["Ga", 0.1658, 0.667, 0.5581], ["Ga", 0.334, 0.001, 0.5588], ["Ga", 0.168, 0.1672, 0.5596], ["Ga", 0.3327, 0.4998, 0.5585], ["Ga", 0.5003, 0.8336, 0.5585], ["Ga", 0.5017, 0.3339, 0.5601], ["Ga", 0.666, 0.6677, 0.5585], ["Ga", 0.8352, 0.0016, 0.5598], ["Ga", 0.6693, 0.1695, 0.5603], ["Ga", 0.8329, 0.4996, 0.5595], ["Ga", 0.0006, 0.8348, 0.5594], ["Ga", 0.9993, 0.3342, 0.5599], ["N", 0.0, 0.5, 0.545], ["N", 0.1667, 0.8333, 0.545], ["N", 0.0, 0.0, 0.545], ["N", 0.1667, 0.3333, 0.545], ["N", 0.3333, 0.6667, 0.545], ["N", 0.3333, 0.1667, 0.545], ["N", 0.5, 0.5, 0.545], ["N", 0.6667, 0.8333, 0.545], ["N", 0.5, 0.0, 0.545], ["N", 0.6667, 0.3333, 0.545], ["N", 0.8333, 0.6667, 0.545], ["N", 0.8333, 0.1667, 0.545], ["Ga", 0.0, 0.5, 0.502], ["Ga", 0.1667, 0.8333, 0.502], ["Ga", 0.0, 0.0, 0.502], ["Ga", 0.1667, 0.3333, 0.502], ["Ga", 0.3333, 0.6667, 0.502], ["Ga", 0.3333, 0.1667, 0.502], ["Ga", 0.5, 0.5, 0.502], ["Ga", 0.6667, 0.8333, 0.502], ["Ga", 0.5, 0.0, 0.502], ["Ga", 0.6667, 0.3333, 0.502], ["Ga", 0.8333, 0.6667, 0.502], ["Ga", 0.8333, 0.1667, 0.502], ["N", 0.1667, 0.6667, 0.4879], ["N", 0.3333, 1.0, 0.4879], ["N", 0.1667, 0.1667, 0.4879], ["N", 0.3333, 0.5, 0.4879], ["N", 0.5, 0.8333, 0.4879], ["N", 0.5, 0.3333, 0.4879], ["N", 0.6667, 0.6667, 0.4879], ["N", 0.8333, 1.0, 0.4879], ["N", 0.6667, 0.1667, 0.4879], ["N", 0.8333, 0.5, 0.4879], ["N", 0.0, 0.8333, 0.4879], ["N", 1.0, 0.3333, 0.4879], ["Ga", 0.1667, 0.6667, 0.445], ["Ga", 0.3333, 1.0, 0.445], ["Ga", 0.1667, 0.1667, 0.445], ["Ga", 0.3333, 0.5, 0.445], ["Ga", 0.5, 0.8333, 0.445], ["Ga", 0.5, 0.3333, 0.445], ["Ga", 0.6667, 0.6667, 0.445], ["Ga", 0.8333, 1.0, 0.445], ["Ga", 0.6667, 0.1667, 0.445], ["Ga", 0.8333, 0.5, 0.445], ["Ga", 0.0, 0.8333, 0.445], ["Ga", 1.0, 0.3333, 0.445], ["N", 0.0, 0.5, 0.4309], ["N", 0.1667, 0.8333, 0.4309], ["N", 0.0, 0.0, 0.4309], ["N", 0.1667, 0.3333, 0.4309], ["N", 0.3333, 0.6667, 0.4309], ["N", 0.3333, 0.1667, 0.4309], ["N", 0.5, 0.5, 0.4309], ["N", 0.6667, 0.8333, 0.4309], ["N", 0.5, 0.0, 0.4309], ["N", 0.6667, 0.3333, 0.4309], ["N", 0.8333, 0.6667, 0.4309], ["N", 0.8333, 0.1667, 0.4309], ["Ga", 0.0, 0.5, 0.3879], ["Ga", 0.1667, 0.8333, 0.3879], ["Ga", 0.0, 0.0, 0.3879], ["Ga", 0.1667, 0.3333, 0.3879], ["Ga", 0.3333, 0.6667, 0.3879], ["Ga", 0.3333, 0.1667, 0.3879], ["Ga", 0.5, 0.5, 0.3879], ["Ga", 0.6667, 0.8333, 0.3879], ["Ga", 0.5, 0.0, 0.3879], ["Ga", 0.6667, 0.3333, 0.3879], ["Ga", 0.8333, 0.6667, 0.3879], ["Ga", 0.8333, 0.1667, 0.3879], ["N", 0.1667, 0.6667, 0.3739], ["N", 0.3333, 1.0, 0.3739], ["N", 0.1667, 0.1667, 0.3739], ["N", 0.3333, 0.5, 0.3739], ["N", 0.5, 0.8333, 0.3739], ["N", 0.5, 0.3333, 0.3739], ["N", 0.6667, 0.6667, 0.3739], ["N", 0.8333, 1.0, 0.3739], ["N", 0.6667, 0.1667, 0.3739], ["N", 0.8333, 0.5, 0.3739], ["N", 0.0, 0.8333, 0.3739], ["N", 1.0, 0.3333, 0.3739], ["H", 0.3333, 1.0, 0.3515], ["H", 0.1667, 0.1667, 0.3515], ["H", 0.3333, 0.5, 0.3515], ["H", 0.5, 0.8333, 0.3515], ["H", 0.6667, 0.6667, 0.3515], ["H", 0.6667, 0.1667, 0.3515], ["H", 0.8333, 0.5, 0.3515], ["H", 0.0, 0.8333, 0.3515], ["H", 1.0, 0.3333, 0.3515], ["Ga", 0.9922, 0.4909, 0.9988], ["Ga", 0.1678, 0.826, 0.0023], ["Ga", 0.0004, 0.9931, 0.9996], ["Ga", 0.1679, 0.3328, 0.9996], ["Ga", 0.3281, 0.6567, 0.0013], ["Ga", 0.3323, 0.1629, 0.999], ["Ga", 0.4943, 0.4959, 0.9998], ["Ga", 0.6642, 0.8239, 0.0027], ["Ga", 0.5025, 0.9948, 0.0012], ["Ga", 0.6605, 0.3265, 0.9979], ["Ga", 0.8245, 0.6562, 0.9994], ["Ga", 0.832, 0.1631, 0.0009], ["N", 0.161, 0.6567, 0.0145], ["N", 0.3351, 0.9982, 0.0138], ["N", 0.1654, 0.1624, 0.0132], ["N", 0.3304, 0.4946, 0.0153], ["N", 0.4962, 0.825, 0.0152], ["N", 0.4965, 0.3296, 0.013], ["N", 0.6624, 0.6584, 0.0153], ["N", 0.8347, 0.9955, 0.0137], ["N", 0.6653, 0.1638, 0.0144], ["N", 0.8259, 0.4925, 0.0138], ["N", 0.9969, 0.825, 0.0129], ["N", 0.9999, 0.3277, 0.0138], ["Ga", 0.1655, 0.6644, 0.0572], ["Ga", 0.3343, 0.0008, 0.057], ["Ga", 0.1668, 0.1667, 0.0565], ["Ga", 0.3332, 0.4993, 0.0575], ["Ga", 0.4992, 0.8321, 0.0576], ["Ga", 0.5002, 0.3333, 0.0563], ["Ga", 0.6661, 0.665, 0.0575], ["Ga", 0.8341, 0.0001, 0.057], ["Ga", 0.6666, 0.1672, 0.057], ["Ga", 0.832, 0.4988, 0.0564], ["Ga", 0.9987, 0.8318, 0.0567], ["Ga", 0.0005, 0.3332, 0.0567], ["N", 0.0, 0.5, 0.0711], ["N", 0.1667, 0.8333, 0.0711], ["N", 0.0, 0.0, 0.0711], ["N", 0.1667, 0.3333, 0.0711], ["N", 0.3333, 0.6667, 0.0711], ["N", 0.3333, 0.1667, 0.0711], ["N", 0.5, 0.5, 0.0711], ["N", 0.6667, 0.8333, 0.0711], ["N", 0.5, 0.0, 0.0711], ["N", 0.6667, 0.3333, 0.0711], ["N", 0.8333, 0.6667, 0.0711], ["N", 0.8333, 0.1667, 0.0711], ["Ga", 0.0, 0.5, 0.114], ["Ga", 0.1667, 0.8333, 0.114], ["Ga", 0.0, 0.0, 0.114], ["Ga", 0.1667, 0.3333, 0.114], ["Ga", 0.3333, 0.6667, 0.114], ["Ga", 0.3333, 0.1667, 0.114], ["Ga", 0.5, 0.5, 0.114], ["Ga", 0.6667, 0.8333, 0.114], ["Ga", 0.5, 0.0, 0.114], ["Ga", 0.6667, 0.3333, 0.114], ["Ga", 0.8333, 0.6667, 0.114], ["Ga", 0.8333, 0.1667, 0.114], ["N", 0.1667, 0.6667, 0.1281], ["N", 0.3333, 1.0, 0.1281], ["N", 0.1667, 0.1667, 0.1281], ["N", 0.3333, 0.5, 0.1281], ["N", 0.5, 0.8333, 0.1281], ["N", 0.5, 0.3333, 0.1281], ["N", 0.6667, 0.6667, 0.1281], ["N", 0.8333, 1.0, 0.1281], ["N", 0.6667, 0.1667, 0.1281], ["N", 0.8333, 0.5, 0.1281], ["N", 0.0, 0.8333, 0.1281], ["N", 1.0, 0.3333, 0.1281], ["Ga", 0.1667, 0.6667, 0.1711], ["Ga", 0.3333, 1.0, 0.1711], ["Ga", 0.1667, 0.1667, 0.1711], ["Ga", 0.3333, 0.5, 0.1711], ["Ga", 0.5, 0.8333, 0.1711], ["Ga", 0.5, 0.3333, 0.1711], ["Ga", 0.6667, 0.6667, 0.1711], ["Ga", 0.8333, 1.0, 0.1711], ["Ga", 0.6667, 0.1667, 0.1711], ["Ga", 0.8333, 0.5, 0.1711], ["Ga", 0.0, 0.8333, 0.1711], ["Ga", 1.0, 0.3333, 0.1711], ["N", 0.0, 0.5, 0.1851], ["N", 0.1667, 0.8333, 0.1851], ["N", 0.0, 0.0, 0.1851], ["N", 0.1667, 0.3333, 0.1851], ["N", 0.3333, 0.6667, 0.1851], ["N", 0.3333, 0.1667, 0.1851], ["N", 0.5, 0.5, 0.1851], ["N", 0.6667, 0.8333, 0.1851], ["N", 0.5, 0.0, 0.1851], ["N", 0.6667, 0.3333, 0.1851], ["N", 0.8333, 0.6667, 0.1851], ["N", 0.8333, 0.1667, 0.1851], ["Ga", 0.0, 0.5, 0.2281], ["Ga", 0.1667, 0.8333, 0.2281], ["Ga", 0.0, 0.0, 0.2281], ["Ga", 0.1667, 0.3333, 0.2281], ["Ga", 0.3333, 0.6667, 0.2281], ["Ga", 0.3333, 0.1667, 0.2281], ["Ga", 0.5, 0.5, 0.2281], ["Ga", 0.6667, 0.8333, 0.2281], ["Ga", 0.5, 0.0, 0.2281], ["Ga", 0.6667, 0.3333, 0.2281], ["Ga", 0.8333, 0.6667, 0.2281], ["Ga", 0.8333, 0.1667, 0.2281], ["N", 0.1667, 0.6667, 0.2422], ["N", 0.3333, 1.0, 0.2422], ["N", 0.1667, 0.1667, 0.2422], ["N", 0.3333, 0.5, 0.2422], ["N", 0.5, 0.8333, 0.2422], ["N", 0.5, 0.3333, 0.2422], ["N", 0.6667, 0.6667, 0.2422], ["N", 0.8333, 1.0, 0.2422], ["N", 0.6667, 0.1667, 0.2422], ["N", 0.8333, 0.5, 0.2422], ["N", 0.0, 0.8333, 0.2422], ["N", 1.0, 0.3333, 0.2422], ["H", 0.3333, 1.0, 0.2645], ["H", 0.1667, 0.1667, 0.2645], ["H", 0.3333, 0.5, 0.2645], ["H", 0.5, 0.8333, 0.2645], ["H", 0.6667, 0.6667, 0.2645], ["H", 0.6667, 0.1667, 0.2645], ["H", 0.8333, 0.5, 0.2645], ["H", 0.0, 0.8333, 0.2645], ["H", 1.0, 0.3333, 0.2645], ["O", 0.0157, 0.8831, 0.8577], ["Ga", 0.3661, 0.9786, 0.6759], ["O", 0.8585, 0.2429, 0.9037], ["O", 0.668, 0.2858, 0.7437], ["O", 0.0285, 0.3006, 0.7158], ["O", 0.0418, 0.0007, 0.9583], ["Ga", 0.6911, 0.0349, 0.8416], ["Al", 0.3394, 0.5223, 0.9365], ["Ga", 0.3645, 0.9565, 0.7807], ["O", 0.0948, 0.6669, 0.8146], ["Al", 0.3101, 0.5092, 0.6676], ["Al", 0.1576, 0.5048, 0.872], ["Ga", 0.5661, 0.4522, 0.884], ["O", 0.7231, 0.3871, 0.6602], ["O", 0.9993, 0.3501, 0.7998], ["Ga", 0.8554, 0.0361, 0.7826], ["Ga", 0.8179, 0.3107, 0.9399], ["Ga", 0.897, 0.1036, 0.8951], ["O", 0.2386, 0.8103, 0.7567], ["Ga", 0.5678, 0.5077, 0.7299], ["Ga", 0.361, 0.5269, 0.776], ["Ga", 0.098, 0.7736, 0.7831], ["Al", 0.3792, 0.3142, 0.8264], ["O", 0.2074, 0.9614, 0.7983], ["O", 0.1848, 0.4615, 0.7583], ["Ga", 0.6722, 0.0229, 0.6762], ["Al", 0.6298, 0.659, 0.9413], ["O", 0.4771, 0.5341, 0.6549], ["O", 0.9502, 0.4609, 0.9606], ["O", 0.2275, 0.9607, 0.9075], ["O", 0.3956, 0.8522, 0.8096], ["O", 0.4996, 0.6671, 0.918], ["O", 0.9541, 0.7326, 0.7584], ["O", 0.1602, 0.6789, 0.876], ["Ga", 0.1784, 0.0067, 0.8363], ["O", 0.5282, 0.3593, 0.7041], ["O", 0.4004, 0.4314, 0.7477], ["Al", 0.7604, 0.4294, 0.7658], ["O", 0.8355, 0.161, 0.759], ["Ga", 0.8058, 0.3444, 0.8774], ["O", 0.4823, 0.519, 0.9599], ["O", 0.8268, 0.7555, 0.8129], ["O", 0.2536, 0.1862, 0.8509], ["O", 0.3445, 0.8218, 0.6959], ["Ga", 0.2662, 0.7552, 0.8389], ["Al", 0.977, 0.6276, 0.7269], ["O", 0.8097, 0.4359, 0.9126], ["Ga", 0.0998, 0.2791, 0.8174], ["Al", 0.6469, 0.3124, 0.8289], ["O", 0.0549, 0.0366, 0.6578], ["Ga", 0.2275, 0.3906, 0.7247], ["O", 0.4048, 0.8412, 0.9086], ["Al", 0.8642, 0.5718, 0.6723], ["O", 0.4014, 0.3253, 0.9059], ["O", 0.3095, 0.6413, 0.9603], ["Ga", 0.3425, 0.8109, 0.9452], ["O", 0.6749, 0.8235, 0.9621], ["O", 0.677, 0.4054, 0.8624], ["O", 0.8013, 0.1429, 0.9604], ["O", 0.5172, 0.9934, 0.6538], ["O", 0.2026, 0.8485, 0.6545], ["Ga", 0.4754, 0.2304, 0.9311], ["Ga", 0.301, 0.7082, 0.7285], ["O", 0.954, 0.9938, 0.7083], ["O", 0.9739, 0.4465, 0.8574], ["O", 0.8483, 0.0268, 0.8578], ["O", 0.8167, 0.501, 0.7083], ["O", 0.691, 0.547, 0.762], ["Al", 0.8295, 0.5905, 0.9263], ["O", 0.0107, 0.576, 0.655], ["O", 0.4854, 0.2536, 0.814], ["O", 0.7849, 0.8626, 0.7617], ["Al", 0.6742, 0.3285, 0.7001], ["Ga", 0.8335, 0.8531, 0.8447], ["O", 0.3146, 0.618, 0.8489], ["Ga", 0.0692, 0.9332, 0.6899], ["O", 0.2881, 0.3722, 0.8047], ["Ga", 0.353, 0.2162, 0.6917], ["O", 0.6341, 0.2913, 0.9574], ["Ga", 0.7768, 0.8773, 0.7212], ["O", 0.2, 0.3462, 0.9589], ["Al", 0.2328, 0.2966, 0.8823], ["Al", 0.8027, 0.7219, 0.776], ["O", 0.3912, 0.1626, 0.6559], ["Ga", 0.5248, 0.8319, 0.7856], ["Ga", 0.964, 0.4761, 0.8176], ["O", 0.6414, 0.752, 0.8614], ["O", 0.1188, 0.6153, 0.7114], ["Ga", 0.4131, 0.9879, 0.8863], ["O", 0.726, 0.9567, 0.912], ["O", 0.4272, 0.7084, 0.7553], ["O", 0.6756, 0.962, 0.7143], ["O", 0.2799, 0.6361, 0.6519], ["O", 0.3235, 0.166, 0.9572], ["O", 0.6674, 0.8469, 0.6565], ["O", 0.5317, 0.1542, 0.9033], ["Ga", 0.1033, 0.8073, 0.8823], ["O", 0.3286, 0.5548, 0.7041], ["O", 0.789, 0.6608, 0.6537], ["Ga", 0.9888, 0.3504, 0.7542], ["O", 0.2388, 0.4558, 0.9028], ["O", 0.6938, 0.9538, 0.8067], ["O", 0.7139, 0.2097, 0.8444], ["O", 0.4546, 0.4547, 0.8534], ["O", 0.5372, 0.9344, 0.8645], ["O", 0.1317, 0.3347, 0.8567], ["Ga", 0.0267, 0.179, 0.6841], ["Ga", 0.1063, 0.8944, 0.9382], ["O", 0.8533, 0.1448, 0.6602], ["O", 0.5131, 0.9576, 0.9613], ["Ga", 0.4826, 0.627, 0.8402], ["O", 0.2149, 0.2456, 0.7022], ["O", 0.5338, 0.0013, 0.7654], ["O", 0.9869, 0.7437, 0.696], ["O", 0.666, 0.6829, 0.7099], ["O", 0.2612, 0.026, 0.7025], ["O", 0.9796, 0.7443, 0.9156], ["O", 0.0107, 0.0955, 0.8051], ["O", 0.1683, 0.3459, 0.6559], ["O", 0.2813, 0.9286, 0.8547], ["O", 0.5073, 0.6556, 0.8012], ["Ga", 0.1673, 0.1814, 0.9425], ["Al", 0.6751, 0.9738, 0.9474], ["O", 0.7817, 0.6427, 0.9597], ["Ga", 0.6441, 0.68, 0.6697], ["O", 0.9393, 0.4922, 0.7566], ["Ga", 0.5598, 0.8172, 0.8917], ["Ga", 0.6662, 0.1126, 0.7377], ["O", 0.782, 0.4237, 0.8047], ["O", 0.1967, 0.8284, 0.9619], ["Al", 0.1797, 0.6936, 0.6748], ["O", 0.6329, 0.1519, 0.6985], ["O", 0.0884, 0.1592, 0.9054], ["O", 0.6812, 0.5882, 0.9101]]}, "definitions": "The barrier for holes is the channel's valence edge less the insulator's, and that for electrons is the insulator's conduction edge less the channel's. By our own rule, the glass's valence edge passes over one filled level for every 20 anions, which in oxides usually puts it 0.2 to 0.7 eV under the highest, and with nitrogen can put it further. Its conduction edge passes over up to as many empty levels that are spread over fewer than ten atoms.", "run_times": ["r²SCAN and HSE06 on the channel's crystal (4 atoms): 11 s on 16 vCPUs (Intel Xeon).", "melt, quench and vibrations of the glass with PET-MAD, 6 runs (125 atoms): 1,262 to 3,240 s each on 4 vCPUs (AMD EPYC, Intel Xeon).", "r²SCAN relaxation of the glass in the DFT code, 6 runs (125 atoms): 113 to 561 s each on 16 vCPUs (AMD EPYC, Intel Xeon).", "levels of the glass in the DFT code, once with HSE06 and twice with dielectric-dependent PBE0, 6 runs (125 atoms): 274 to 1,217 s each on 16 vCPUs (AMD EPYC, Intel Xeon).", "melt and quench of the insulator on the channel with PET-MAD, 10 runs (302 atoms): 738 to 2,242 s each on 16 vCPUs (AMD EPYC, Intel Xeon).", "r²SCAN relaxation of the stack in the DFT code, 10 runs (392 atoms): 345 to 750 s each on 16 vCPUs (AMD EPYC, Intel Xeon)."]}